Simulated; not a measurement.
{"subject": "Diffusion of one Ni adatom on Al(100)", "series": ["Adatoms on Al(100), in which the adatom changes", "Ni adatoms on metals' fcc (100) faces, in which the substrate's metal changes"], "substrate": "The cell has Al₈₀ and one adatom, in 11.28 × 11.28 Å at 90°, and is 23.5 Å high. It was cut from the fcc crystal (a = 3.990 Å in r²SCAN+rVV10), with close-packed rows along x, and its lowest 32 atoms are held. The clean slab was relaxed in each semilocal method, also from one random shake, which found nothing lower by over 0.02 eV. No other reconstruction was tried, whatever the real face does.", "method": {"r²SCAN+rVV10": "Plane-wave PAW in the DFT code, with a cutoff of 510 eV (the middle of a smooth one), 3 × 3 k-points centred on Γ, Gaussian smearing of 0.15 eV extrapolated to zero, and a dipole correction. Sites and saddles were run without spin, unless a test of each found a lower magnetic state. Each site and saddle is converged to 0.03 eV/Å on DFT's own forces, and each saddle's DFT curvature along its path is negative or nearly zero, unless a doubt says otherwise. Forces had an SCF tolerance of 1e-6 eV an atom, which is looser than the default. Each energy had the default, and the program's search for lower electronic states.", "PBEsol": "Converged in the same way at its own lattice constant (+0.6%), with a cutoff of 420 eV. Its points began at r²SCAN+rVV10's, and it had no search of its own for other sites or paths.", "RPBE": "Converged in the same way at its own lattice constant (+1.9%), with a cutoff of 420 eV. Its points began at r²SCAN+rVV10's, and it had no search of its own for other sites or paths.", "search": "The learned potential PET-OMat-S v1.0.0 and then PET-MAD-S v1.6.0, corrected to this case's 13 r²SCAN+rVV10 points, proposed the structures. From 4 unlike places it found 1 site and traced 2 paths between sites. Exchange with the surface's atoms isn't covered. Every energy here is DFT's, but which sites a saddle joins, and the stability of each point in other directions, rest on that corrected potential.", "left_out": "The energies have no zero-point or thermal part, and no spin–orbit coupling. The cell is neutral, and the surface has no defects but those named."}, "known_errors": ["Against 87 measured barriers on flat faces, mostly of metals, r²SCAN+rVV10's median error is 26% (0.08 eV), more often too high than too low, which misses our mark of 20%. Between cases that share an adatom or a substrate and differ by over 0.1 eV, it has the right order in 169 of 186 pairs, with a mean error of 47% of the mean difference. The measurements have errors too, and those of different laboratories sometimes differ severalfold. On the 67 that all three have, the median errors are 25% in r²SCAN+rVV10, 26% in PBEsol and 19% in RPBE.", "Against 26 measured adsorption energies of metal atoms, nearly all on metals, r²SCAN+rVV10's median error is 26% (0.53 eV; always guessing the measured median gives 15%), and it binds too strongly in 21. That misses our mark of 10%.", "A harder search from other starts, begun on another potential, was made for 24 random cases of this sort. It changed none of 31 barriers by over 0.03 eV, and 2 more had a value in only one of the searches. Rearranged structures are only met by chance, and it met one over 0.1 eV below the usual search's lowest in 1 of those cases. In one its lowest site was 1.6 eV (20%) higher.", "In 15 random cases on flat metals, two more layers with a finer k-mesh and more vacuum changed barriers by a mean of 0.01 eV (2% of their mean size) and at most 0.03 eV, and adsorption energies by a mean of 0.04 eV (1% or less of their mean size) and at most 0.14 eV. In 1 case the larger cell gave no barrier. In one more the two cells' lowest sites were unlike structures, 2.8 eV apart.", "In 11 random cases on flat metals, a wider cell changed barriers by a mean of 0.01 eV (3% of their mean size) and at most 0.07 eV, and adsorption energies by a mean of 0.04 eV (1% of their mean size) and at most 0.11 eV. In one more the two cells' lowest sites were unlike structures, 1.1 eV apart."], "meanings": "An adsorption energy is from the clean slab and the free atom, and is negative where the atom binds. A barrier for hopping is the highest saddle on the lowest route that was found from the adatom's lowest site to a copy of it, less that site's energy. A structure counts as rearranged, and not as a site, if an atom of the slab has left its place, or if the adatom lies over 2 Å below where it would touch the slab from above (by covalent radii).", "doubts": ["Some of these results are doubtful; see the notes after them."], "energies_eV": {"barrier for hopping, in the easiest direction": {"r²SCAN+rVV10": 0.385, "PBEsol": 0.389, "RPBE": 0.36}, "adsorption energy": {"r²SCAN+rVV10": -5.285, "PBEsol": -6.091, "RPBE": -4.84}}, "not_found": ["The adsorption energy in the rearranged structure isn't given in r²SCAN+rVV10, as a structure that it uses has a whole endless row of the surface slid along, which only so small a cell allows."], "agreement_between_methods": ["The barrier for hopping spans 0.029 eV among these 3 methods, or 8% of their mean size.", "The adsorption energy spans 1.251 eV among these 3 methods, or 23% of their mean size.", "They agree on the sign of each energy that more than one of them gives."], "rates_per_second": {"about": "At 25, 100, 250 and 400 °C, for crossing one copy of that saddle from the site that its barrier counts from, by transition-state theory with no tunnelling or recrossing. The prefactors haven't been checked against measurements, and an error of 0.1 eV in a barrier changes a rate 49-fold at 25 °C and 5.6-fold at 400 °C.", "hopping, in the easiest direction": {"prefactor": "6.2e12, 7.8e12, 1.1e13, 1.4e13 (assumed to be kT/h, so these rates may be tenfold off or more)", "r²SCAN+rVV10": "1.9e6, 4.9e7, 2.1e9, 1.8e10", "PBEsol": "1.7e6, 4.3e7, 1.9e9, 1.7e10", "RPBE": "5.1e6, 1.1e8, 3.7e9, 2.8e10", "fastest_over_slowest": "3.1, 2.5, 1.9, 1.6"}}, "routes_in_r²SCAN+rVV10": {"barrier for hopping, in the easiest direction": "Routes of this height span the whole plane. On the corrected potential one of them has 2 moves, of 2.1 and 0.7 Å, and advances by (0.0, 2.8) Å."}, "sites_and_saddles_in_r²SCAN+rVV10": {"lowest site": {"nearest_neighbours_A": "1 Al at 2.24, 1 Al at 2.30, 2 Al at 2.32, 1 Al at 2.39", "height_over_the_clean_slab's_outermost_atom_A": -0.21, "most_displaced_atom_of_the_slab": "Al, by 0.85 Å", "adatom's_Hirshfeld_moment_muB": 0.0, "change_in_the_work_function_eV": -0.06, "atoms_around_the_adatom_A": "Ni 0.00 0.00 0.00; Al 0.47 -0.47 -2.15; Al -1.56 1.56 0.66; Al -1.25 -1.91 0.43; Al 1.91 1.25 0.43; Al 1.69 -1.69 0.17; Al 0.25 2.25 -1.57; Al -2.25 -0.25 -1.57; Al 3.25 -0.33 -1.88; Al 0.33 -3.25 -1.88; Al -2.53 2.53 -1.83; Al -1.06 1.06 -3.85"}, "saddle of the hop": {"energy_over_the_lowest_site_eV": 0.385, "nearest_neighbours_A": "1 Al at 2.28, 1 Al at 2.32, 2 Al at 2.39, 1 Al at 2.55, 1 Al at 2.56", "height_over_the_clean_slab's_outermost_atom_A": -0.43, "most_displaced_atom_of_the_slab": "Al, by 1.46 Å, with its neighbours 1 Ni at 2.32, 2 Al at 2.60 Å", "adatom's_Hirshfeld_moment_muB": 0.0, "change_in_the_work_function_eV": -0.09, "adatom's_rough_share_of_the_motion_along_the_path": 0.5, "atoms_around_the_adatom_A": "Ni 0.00 0.00 0.00; Al 0.96 -0.96 -1.84; Al -1.40 1.38 1.22; Al 2.24 0.65 0.49; Al -0.65 -2.25 0.49; Al -1.88 -0.85 -1.50; Al 0.85 1.88 -1.51; Al 2.16 -2.15 0.37; Al -1.91 1.92 -1.55; Al -0.53 0.53 -3.65; Al -0.41 3.69 0.53; Al -3.71 0.40 0.54; Al 0.87 -3.72 -1.65; Al 3.72 -0.87 -1.65"}, "rearranged structure": {"place": "beneath the surface", "nearest_neighbours_A": "2 Al at 2.33, 1 Al at 2.42, 1 Al at 2.44, 1 Al at 2.45, 1 Al at 2.46, 1 Al at 2.54, 1 Al at 2.56", "height_over_the_clean_slab's_outermost_atom_A": -0.75, "most_displaced_atom_of_the_slab": "Al, by 2.10 Å, with its neighbours 1 Ni at 2.33, 1 Al at 2.58, 1 Al at 2.74 Å", "adatom's_Hirshfeld_moment_muB": 0.0, "change_in_the_work_function_eV": -0.16, "atoms_around_the_adatom_A": "Ni 0.00 0.00 0.00; Al 2.05 -0.30 1.05; Al -2.05 0.30 1.06; Al 1.46 1.39 -1.35; Al -1.45 -1.43 -1.34; Al -1.42 1.42 -1.39; Al 1.42 -1.47 -1.38; Al -0.01 -2.41 0.81; Al 0.01 2.43 0.78; Al 0.00 -0.03 -3.34; Al 2.81 2.77 0.77; Al -2.79 -2.82 0.78; Al -2.82 2.92 0.79; Al 2.80 -2.94 0.79"}}, "clean_surface": {"work_function_eV": {"r²SCAN+rVV10": 4.42, "PBEsol": 4.35, "RPBE": 4.24}}, "free_atom": {"moment_muB": {"r²SCAN+rVV10": 2.0, "PBEsol": 2.0, "RPBE": 2.0}}, "notes_on_the_results": {"doubts": ["At the top of the barrier for hopping in the easiest direction, one of the slab's atoms is 1.5 Å out of its place in r²SCAN+rVV10. So that route isn't the plain hop over a bridge.", "The search met a structure in which the atom has gone beneath the surface, or displaced or reacted with its atoms, and which is 0.23 eV lower in r²SCAN+rVV10. So any barriers are those of a metastable adatom, and the barrier to that structure, which wasn't calculated, may be lower."]}, "run_times": ["r²SCAN+rVV10 relaxation of a bulk metal in the DFT code (1 atoms): 7 s on 8 vCPUs (AMD EPYC).", "r²SCAN+rVV10 relaxation of a clean slab (80 atoms): 103 s on 16 vCPUs (AMD EPYC).", "search for sites and paths on the learned potential PET-OMat-S v1.0.0 (81 atoms): 183 s on 8 vCPUs (AMD EPYC).", "r²SCAN+rVV10 single points that steer the search in the DFT code, 4 runs (81 atoms): 75 to 174 s each on 16 vCPUs (AMD EPYC, Intel Xeon).", "search for sites and paths on the learned potential PET-MAD-S v1.6.0, corrected to the DFT points so far, 3 runs (81 atoms): 206 to 353 s each on 8 vCPUs (AMD EPYC, Intel Xeon).", "r²SCAN+rVV10 points that settle a minimum, and its search for lower states, in the DFT code, 2 runs (81 atoms): 339 to 340 s each on 16 vCPUs (Intel Xeon).", "r²SCAN+rVV10 points that settle a saddle, and its search for lower states, in the DFT code (81 atoms): 773 s on 16 vCPUs (Intel Xeon).", "r²SCAN+rVV10 single point of a clean slab, with the search for lower states, in the DFT code (80 atoms): 321 s on 16 vCPUs (AMD EPYC 9755).", "r²SCAN+rVV10 states of a free atom in the DFT code (1 atoms): 150 s on 8 vCPUs (AMD EPYC).", "PBEsol relaxation of a bulk metal in the DFT code (1 atoms): 5 s on 8 vCPUs (AMD EPYC).", "PBEsol relaxation of a clean slab, 2 runs (80 atoms): 9 to 56 s each on 16 vCPUs (AMD EPYC).", "PBEsol single point of a clean slab, with the search for lower states, in the DFT code (80 atoms): 77 s on 16 vCPUs (AMD EPYC).", "PBEsol states of a free atom in the DFT code (1 atoms): 58 s on 8 vCPUs (AMD EPYC).", "PBEsol points that settle a minimum, and its search for lower states, in the DFT code (81 atoms): 105 s on 16 vCPUs (Intel Xeon).", "PBEsol points that settle a saddle, and its search for lower states, in the DFT code (81 atoms): 129 s on 16 vCPUs (Intel Xeon).", "RPBE relaxation of a bulk metal in the DFT code (1 atoms): 6 s on 8 vCPUs (AMD EPYC).", "RPBE relaxation of a clean slab, 2 runs (80 atoms): 12 to 65 s each on 16 vCPUs (AMD EPYC).", "RPBE single point of a clean slab, with the search for lower states, in the DFT code (80 atoms): 87 s on 16 vCPUs (AMD EPYC).", "RPBE states of a free atom in the DFT code (1 atoms): 18 s on 8 vCPUs (AMD EPYC).", "RPBE points that settle a minimum, and its search for lower states, in the DFT code (81 atoms): 81 s on 16 vCPUs (AMD EPYC).", "RPBE points that settle a saddle, and its search for lower states, in the DFT code (81 atoms): 107 s on 16 vCPUs (AMD EPYC)."]}